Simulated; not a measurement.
{"formula": "K2OsO2(OH)4", "space_group": "I4/mmm", "property": "Mössbauer parameters", "of": {"nucleus": "189Os"}, "method": {"name": "r²SCAN", "program": "dft", "known_error": "These runs use's own PAW data, which differ from the ground state's."}, "notes": ["The parameters are for atoms at rest. Velocities are for the γ ray of 36.2 keV. The coupling is eQVzz, for the ground level's tabulated quadrupole moment Q of +860 mb (Stone, IAEA, INDC(NDS)-0833, 2021).", "The isomer shift is against a source of ¹⁸⁹Ir, from the density at the nucleus by a straight line that is fitted to the measured shifts of 5 sites. So few sites, none of them in an alloy, make the known error itself unsure, and three of them are complex ions, which we calculated in salts of our own choice. We haven't compared this nucleus's calculated couplings with measured ones.", "Spin–orbit coupling is left out, which can move the gradients at and beside Os. In our tests it moved some heavy elements' by next to nothing, and Bi's in Bi₂Se₃ by over half."], "caution": "The crystal's structure or ground state is in some doubt; see the notes after the results.", "values": {"sites": {"Os": {"isomer_shift_mm_per_s": -0.01, "quadrupole_coupling_mm_per_s": -18.06, "Vzz_1e21_V_per_m2": -25.4, "asymmetry": 0, "Vzz_axis": "along c (towards a neighbouring O)"}}}, "structure": {"cell": {"a": 6.366, "c": 6.841}, "sites": [["K", "4d", 0, 0.5, 0.25], ["Os", "2a", 0, 0, 0], ["O", "4e", 0, 0, 0.2594], ["O", "8h", 0.2198, 0.2198, 0], ["H", "8h", 0.3261, 0.3261, 0]], "relaxed_in": "r²SCAN", "starting_structure": "a calculated one from the Materials Project"}, "ground_state": {"method": "r²SCAN", "program": "dft", "energy_above_hull_meV_per_atom": 250, "magnetic_order": "none"}, "notes_on_the_results": {"notes": ["By Löwdin's projections in the DFT code, Os's d orbitals hold 5.62 electrons, and dxy + dx²−y² − (dxz + dyz)/2 − dz² is +0.75, with z along the axis of Vzz. These counts move charge from anions to cations, so they compare only between sites with like neighbours, and to about 0.03 electron. A positive imbalance makes Vzz more positive, but uneven p orbitals, which aren't counted, often outweigh it.", "The remaining notes are on the crystal's structure and ground state.", "In r²SCAN, a gap as narrow as this crystal's is often half the real one, or less."]}, "run_times": {"this_property": ["r²SCAN single point with electric field gradients (13 atoms, 256 k-points): 10 s on 4 vCPUs (Intel Xeon).", "r²SCAN single point (13 atoms, 256 k-points): 11 s on 4 vCPUs (AMD EPYC).", "Together these used 84 vCPU-seconds."]}}